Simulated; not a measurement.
{"formula": "Ru2VSi", "space_group": "Fm-3m", "property": "relaxed structure and ground state", "method": {"name": "B3LYP", "program": "dft", "in_general": "The crystal is relaxed with density functional theory in a plane-wave PAW code, using B3LYP, a hybrid functional that was fitted to molecules, with a fifth of exact exchange, with spin. DFT starts from a learned potential's guess (PET-MAD or PET-OMat) where that lies near the starting structure, and from the starting structure too where the guess goes far. A few collinear magnetic orders are tried wherever a moment survives, and the relaxation keeps the starting symmetry unless such an order lowers it. All this is at 0 K, for perfectly ordered crystals, without zero-point energy, spin–orbit coupling, a Hubbard U or long-range dispersion forces. Here r²SCAN relaxes each crystal first and searches its magnetic orders. B3LYP then relaxes it again on a coarser k-mesh, and its energy is corrected to the usual mesh by the change that r²SCAN shows between the two. In HSE06, where we tested it, that leaves an error of about 2 meV per atom in an insulator, and up to 20 in a metal. Where both functionals give a crystal no moments and a gap of over 0.15 eV, and r²SCAN shows that the coarser mesh displaces its structure, that is corrected in the same way."}, "caution": "Some of these results are doubtful; see the notes after them.", "values": {"volume_Å3_per_atom": 13.22, "density_g_per_cm3": 8.83, "band_gap_eV": 0.43, "least_direct_gap_eV": 1.42, "magnetic_order": "antiferromagnetic", "net_spin_moment_μB_per_formula_unit": 0.0, "largest_atomic_spin_moment_μB": 1.04}, "structure": {"cell": {"a": 5.959}, "sites": [["Ru", "8c", 0.25, 0.25, 0.25], ["V", "4a", 0, 0, 0], ["Si", "4b", 0.5, 0.5, 0.5]], "relaxed_in": "B3LYP", "starting_structure": "a calculated one from the Materials Project", "before_relaxation": {"space_group": "Fm-3m", "cell": {"a": 5.907}, "sites": [["Ru", "8c", 0.25, 0.25, 0.25], ["V", "4a", 0, 0, 0], ["Si", "4b", 0.5, 0.5, 0.5]]}}, "notes_on_the_results": {"notes": ["Relaxed Ru₂VSi: space group Fm-3m, 4 atoms in the primitive cell, 13.22 Å³ per atom, 8.83 g/cm³", "Neighbours: Ru has 4 Si at 2.58 Å, 4 V at 2.58 Å and 6 Ru at 2.98 Å. V has 8 Ru at 2.58 Å and 6 Si at 2.98 Å. Si has 8 Ru at 2.58 Å and 6 V at 2.98 Å.", "Formation energy: −0.745 eV per atom, from hcp Ru (space group P6_3/mmc), bcc V (space group Im-3m) and Si (space group Fd-3m).", "Magnetism: antiferromagnetic, with no net moment. Spins are opposed in 2/3 of the V–V pairs at 4.21 Å and in none at 5.96 Å. The spins form alternating (100) layers, 3.0 Å apart. The moments within atomic spheres, whose radii are about 0.4 of each atom's shortest bond and so grow with it, are V ±1.04 μB. r²SCAN searched the magnetic orders from five collinear starts, and its best with opposed spins was then relaxed in B3LYP, as were parallel spins. In B3LYP it lies 345 meV per V below them, give or take 80 on these k-meshes. So that difference isn't given as the energy between orders. In r²SCAN itself, the best order with opposed spins lies 3.0 meV per V below parallel spins.", "B3LYP began from r²SCAN's result, and ran on a coarser k-mesh. r²SCAN makes this crystal a metal, unlike B3LYP, so it can't correct the energy for that mesh, which may leave it off by a few meV per atom.", "r²SCAN had relaxed the crystal to 12.81 Å³ per atom.", "Band gap (B3LYP): 0.43 eV, indirect. The least direct gap is 1.42 eV. That is in the zone of the magnetic cell, which is twice as large as the crystal's primitive cell and folds its bands. On this structure r²SCAN has no gap."]}, "run_times": {"this_calculation": ["The learned potential PET-OMat, first guess at the structure, which DFT may not use (4 atoms): 7 s on 4 vCPUs (Intel Xeon).", "r²SCAN single point, 12 runs: from 3 s (4 atoms, 6×6×6 k-mesh, spin-polarised) to 32 s (8 atoms, 432 k-points, spin-polarised, light settings) on 4 vCPUs, summing to 2.7 min.", "r²SCAN single point (8 atoms, 2,048 k-points, spin-polarised): 16 s on 16 vCPUs (AMD EPYC).", "r²SCAN relaxation, 2 runs (4 atoms, spin-polarised, 4 steps): 5 s (9×9×9 k-mesh) and 17 s (16×16×16 k-mesh) on 4 vCPUs (Intel Xeon 6975P-C).", "r²SCAN relaxation (8 atoms, 2,048 k-points, spin-polarised, 4 steps): 22 s on 16 vCPUs (AMD EPYC).", "B3LYP single point, 2 runs (8 atoms, spin-polarised): 28 s (245 k-points) and 39 s (216 k-points) on 16 vCPUs (AMD EPYC).", "B3LYP single point, 4 runs (spin-polarised): from 34 s (4 atoms, 432 k-points) to 2.2 min (8 atoms, 216 k-points) on 16 vCPUs (AMD EPYC), summing to 4.1 min.", "B3LYP relaxation, 2 runs (spin-polarised): 2.4 min (4 atoms, 432 k-points, 4 steps) and 4.4 min (8 atoms, 216 k-points, 5 steps) on 16 vCPUs.", "r²SCAN single point with band energies (8 atoms, 810 k-points, bands at 207 k-points, spin-polarised): 57 s on 16 vCPUs (Intel Xeon).", "B3LYP single point with band energies (8 atoms, 245 k-points, bands at 5 k-points, spin-polarised): 59 s on 16 vCPUs (AMD EPYC).", "Together these used 4.1 vCPU-hours."]}}